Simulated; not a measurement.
{"formula": "CdZn4Te4Se", "space_group": "Imm2", "property": "surface energy and band edges", "of": {"face": "(0 1 0)", "termination": "Zn, with Te at 0.12 Å, Te at 2.14 Å, Zn at 2.27 Å and CdSe at 4.35 Å beneath it as cut"}, "method": {"name": "r²SCAN+rVV10 on a slab, with HSE06 for the band edges that are marked so", "program": "dft", "known_error": "In our tests on ten faces, ionisation energies were on average 0.4 eV off in HSE06 and 0.8 in r²SCAN, and up to 1.1 and 1.7 too low (MgO), and seven faces' affinities 0.3 and 0.4 eV off on average, and up to 0.9 and 1.2; the surface energy is untested."}, "notes": ["Those differ slightly, which adds to the error of any difference between the runs, and can by itself fail a check.", "The cut breaks 7.6 Zn–Te (2.63 Å) bonds per nm², for the two new faces together.", "The slab is bare and stoichiometric. A learned potential (PET-OMat) chose its cut and starting positions, from which r²SCAN+rVV10 relaxed it, with its middle held. A reconstruction may have been missed.", "The remaining notes are on the crystal's structure and ground state.", "The gap in r²SCAN+rVV10 is typically 20 to 30% too narrow, by our tests.", "With spin–orbit coupling a gap in r²SCAN+rVV10 is usually too narrow, so it needn't be nearer the real one than the gap without."], "values": {"surface_energy_J_per_m2": 0.46, "ionisation_energy_eV": 5.38, "electron_affinity_eV": 3.82, "ionisation_energy_hse06_eV": 5.64, "electron_affinity_hse06_eV": 3.6, "gap_at_face_eV": 1.56, "tensile_surface_stress_averaged_over_directions_N_per_m": 0.0, "outer_atoms_move_out_from_slab_middle_A": {"Zn": -0.58}}, "structure": {"cell": {"a": 4.304, "b": 21.417, "c": 6.097}, "sites": [["Cd", "2a", 0, 0, 0], ["Zn", "4d", 0, 0.2029, 0.0334], ["Zn", "4d", 0, 0.4032, 0.0313], ["Te", "4d", 0, 0.1029, 0.2845], ["Te", "4d", 0, 0.3027, 0.2844], ["Se", "2b", 0, 0.5, 0.2459]], "relaxed_in": "r²SCAN+rVV10", "starting_structure": "a calculated one, made by putting other elements into a structure from the Materials Project or the Crystallography Open Database and relaxing it with the learned potential PET-OMat", "slab": {"atoms": 20, "thickness_A": 21.4, "surface_cell": {"a": 4.3, "b": 6.1, "gamma": 90.0}}}, "ground_state": {"method": "r²SCAN+rVV10", "program": "dft", "energy_above_hull_meV_per_atom": 13, "magnetic_order": "none"}, "notes_on_the_results": {"notes": ["The values leave out spin–orbit coupling, which takes the crystal's gap from 1.56 to 1.33 eV, and can move both band edges.", "Another cut of this face gives 0.42 J/m², as the mean of its two sides."]}, "run_times": {"this_property": ["The learned potential PET-OMat, first guess at the structure, which DFT may not use (10 atoms): 11 s on 4 vCPUs (AMD EPYC).", "The learned potential PET-OMat, screening and relaxations of candidate slabs, 3 runs (at most 128 atoms): from 43 s (1 face) to 3.4 min (14 faces) on 16 vCPUs (AMD EPYC), summing to 5.5 min.", "r²SCAN+rVV10 single point, 13 runs: from 11 s (10 atoms, 48 k-points) to 1.8 min (50 atoms, 4 k-points, cell with vacuum) on 4 vCPUs, summing to 8.4 min.", "r²SCAN+rVV10 single point, 4 runs (cell with vacuum): from 22 s (50 atoms, 2 k-points) to 74 s (80 atoms, 4 k-points) on 16 vCPUs (AMD EPYC), summing to 3.6 min.", "r²SCAN+rVV10 relaxation in a fixed cell, 3 runs (cell with vacuum): from 22 s (10 atoms, 12 k-points, 5 steps) to 2.4 min (50 atoms, 3 k-points, 4 steps) on 4 vCPUs, summing to 3.1 min.", "r²SCAN+rVV10 relaxation in a fixed cell, 5 runs (cell with vacuum): from 12 s (20 atoms, 12 k-points, 4 steps) to 1.8 min (80 atoms, 4 k-points, 5 steps) on 16 vCPUs (AMD EPYC), summing to 4.5 min.", "r²SCAN+rVV10 single point with band energies, 4 runs (cell with vacuum): from 36 s (20 atoms, 20 k-points, bands at 26 k-points) to 4.0 min (80 atoms, 4 k-points, bands at 14 k-points) on 16 vCPUs (AMD EPYC), summing to 8.5 min.", "r²SCAN+rVV10 single point with band energies, 2 runs (10 atoms, bands at 1 k-point): 7 s (25 k-points) and 18 s (48 k-points) on 4 vCPUs (AMD EPYC).", "HSE06 single point (10 atoms, 48 k-points): 24 s on 16 vCPUs (Intel Xeon).", "HSE06 single point, 4 runs (cell with vacuum): from 48 s (10 atoms, 6 k-points) to 31 min (50 atoms, 2 k-points) on 16 vCPUs (AMD EPYC), summing to 51 min.", "Together these used 20 vCPU-hours.", "These runs were for 4 cuts of its faces together."]}}